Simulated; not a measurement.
{"material": "amorphous Sb₁₇As₁₃Te₇₀", "nominal_atomic_percent": {"As": 13.0, "Sb": 17.0, "Te": 70.0}, "how_its_cells_were_made": "A learned potential (a NEP) cooled 6 melts of about 100 atoms (starting temperature 1200 K) at 0.7 to 2.1 K/ps, under 0.3 GPa, and another, PET-MAD, annealed them. VASP, in r²SCAN+rVV10 without spin, then relaxed each glass's atoms and volume at 0 K. The melts were cooled under a load, which was chosen to bring six trial glasses near their measured densities. So fast a quench leaves more disorder than a real glass has, and the composition may really crystallise or unmix.", "remarks": ["Some of these results are doubtful; see the notes after them."], "cell": "Number 5 of 5. One cell's values scatter about the glass's.", "atoms_in_the_cell": {"As": 13, "Sb": 17, "Te": 70}, "structure": {"method": "A learned potential's quench, last relaxed in r²SCAN+rVV10 by our DFT code.", "cubic_cell_side_angstrom": 15.173, "positions_angstrom": {"As": [[12.94, 0.61, 13.15], [10.19, 12.24, 3.84], [6.14, 2.64, 10.67], [12.4, 15.15, 7.65], [9.78, 10.98, 11.67], [10.36, 5.94, 12.32], [9.14, 4.71, 14.12], [7.38, 10.94, 1.02], [7.88, 10.7, 13.23], [11.47, 8.26, 5.66], [6.65, 13.32, 0.77], [9.02, 5.59, 10.21], [8.31, 8.77, 7.3]], "Sb": [[9.17, 0.92, 0.34], [5.62, 4.95, 15.15], [5.01, 8.8, 10.69], [13.03, 5.82, 4.27], [0.59, 2.98, 3.05], [2.36, 11.77, 11.97], [14.84, 2.83, 7.07], [2.44, 2.11, 12.6], [1.22, 11.9, 3.64], [11.64, 4.7, 0.11], [14.64, 14.43, 11.55], [7.14, 1.9, 6.79], [12.85, 8.11, 12.13], [2.56, 0.04, 9.02], [6.16, 13.8, 3.95], [14.53, 1.02, 0.07], [10.66, 8.38, 1.87]], "Te": [[8.56, 8.22, 9.9], [12.39, 13.64, 9.87], [2.62, 9.43, 5.09], [7.77, 2.94, 1.85], [14.4, 11.55, 5.7], [2.31, 3.43, 5.31], [6.67, 5.19, 11.32], [3.16, 0.19, 4.96], [1.68, 12.52, 9.35], [12.43, 13.76, 3.67], [11.63, 2.13, 1.24], [4.47, 2.95, 8.61], [2.25, 9.06, 11.25], [5.76, 8.48, 6.5], [13.97, 10.18, 10.58], [7.81, 7.51, 0.75], [4.58, 5.25, 2.61], [9.99, 11.48, 1.19], [11.26, 10.0, 13.59], [12.05, 3.85, 12.12], [7.68, 8.09, 13.18], [10.34, 12.43, 6.9], [9.29, 9.04, 4.33], [12.39, 2.45, 8.61], [1.14, 14.78, 3.12], [7.93, 5.25, 6.02], [3.36, 12.21, 5.42], [4.24, 0.01, 11.27], [0.44, 3.5, 14.43], [4.37, 9.98, 14.67], [4.95, 5.63, 7.69], [10.59, 5.54, 2.73], [13.11, 8.83, 3.68], [3.2, 6.12, 14.09], [14.57, 5.09, 11.7], [0.61, 9.41, 6.95], [13.36, 2.75, 4.58], [14.94, 15.12, 6.9], [1.59, 14.79, 14.12], [7.18, 13.99, 13.4], [13.54, 12.87, 1.31], [2.91, 8.72, 1.49], [0.6, 1.78, 10.26], [14.16, 7.78, 14.76], [4.75, 10.32, 8.3], [14.76, 11.59, 12.8], [4.16, 12.63, 0.35], [9.81, 1.62, 5.59], [9.71, 13.7, 11.96], [6.49, 10.76, 3.48], [11.72, 10.03, 7.63], [11.72, 13.76, 14.33], [8.25, 1.71, 9.38], [6.15, 14.37, 6.78], [3.26, 4.85, 11.64], [2.31, 6.36, 8.24], [8.91, 14.53, 3.59], [6.79, 6.59, 3.71], [7.81, 11.34, 7.74], [0.39, 9.75, 0.98], [9.13, 2.27, 13.03], [15.12, 5.66, 2.36], [5.04, 2.17, 14.31], [3.6, 0.84, 1.11], [14.2, 5.84, 8.98], [5.83, 11.34, 11.73], [10.45, 4.16, 6.69], [11.85, 7.25, 9.13], [1.14, 6.05, 5.69], [5.67, 1.58, 3.17]]}}, "density": {"method": "The volume that VASP's r²SCAN+rVV10 gave after the learned potential's quench.", "known_error": "It was about 4% under the measured density in 32 chalcogenide glasses and films.", "g_per_cm3": 5.69}, "thermal_conductivity": {"method": "Calculated by the harmonic theory of Allen and Feldman, in r²SCAN+rVV10 without spin, by our plane-wave PAW DFT code. That relaxed the cell's atoms again at its volume, to 0.003 eV/Å, and found its force constants by perturbation theory, at 300 eV and Γ. They were interpolated to 4×4×4 wavevectors. The long-ranged forces of the Born charges are left out in this cell, where the filled and empty levels at that k-point, which may be a defect's, lie within 0.5 eV, and the levels there are smeared by 0.05 eV. A mode's diffusivity sums its couplings to the others by the heat flux, and we gave that sum's delta function a Gaussian's standard deviation of 0.26 meV, which is four spacings of the lower half of the modes. The modes have Bose–Einstein statistics, and the structure is frozen at every temperature. Anharmonicity, the long free paths of sound waves, any electrons' heat and a film's interfaces are left out.", "known_error": "It usually reads low, and it failed its check on changes. For about 35 chalcogenide glasses and films at room temperature, it gave a median of about 0.75 of the measured value, and 0.6 to 1.15 for eight in ten. Most bulk selenides read about 0.7, as did Ge₂Sb₂Te₅, the best-measured film, while one laboratory's films and two Te-rich glasses mostly read high. It followed the changes among bulk Ge–Ga–Se glasses, but among like tellurides it did worse than assuming none. Other temperatures are unchecked, and many such glasses soften or crystallise below 600 K.", "cautions": ["Some of these results are doubtful; see the notes after them."], "at_300_k_w_per_m_k": 0.136, "along_x_y_and_z_at_300_k_w_per_m_k": [0.144, 0.133, 0.131], "by_temperature_w_per_m_k": {"100 K": 0.129, "150 K": 0.133, "200 K": 0.135, "250 K": 0.135, "300 K": 0.136, "400 K": 0.136, "500 K": 0.136, "600 K": 0.137}, "notes_on_the_results": {"cautions": ["In this cell, some interpolated modes away from Γ are imaginary, and are left out."]}}, "notes_on_the_results": {"remarks": ["1 of the 6 melts showed Bragg peaks at first, and ended amorphous only when cooled again, faster.", "1 of the 6 melts ended with crystallites or stacked layers, and is left out."]}, "run_times": ["r²SCAN+rVV10 relaxation, perturbation theory and Allen–Feldman sums in our DFT code (100 atoms): 3,522 s on 16 vCPUs (AMD EPYC)."]}